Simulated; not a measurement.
{"formula": "SrCaYBiO6", "space_group": "P-1", "property": "surface energy and band edges", "of": {"face": "(0 1 0)", "terminations": ["O, with O at 0.10 Å and SrO at 0.93 Å beneath it as cut", "O, with O at 0.09 Å and Ca at 0.93 Å beneath it as cut"]}, "method": {"name": "r²SCAN on a slab, with HSE06 for the band edges that are marked so", "program": "dft", "known_error": "In our tests on ten faces, ionisation energies were on average 0.4 eV off in HSE06 and 0.8 in r²SCAN, and up to 1.1 and 1.7 too low (MgO), and seven faces' affinities 0.3 and 0.4 eV off on average, and up to 0.9 and 1.2; the surface energy is untested."}, "notes": ["The band edges are the crystal's own, and leave out the face's states in the gap, which either side may hold.", "The cut breaks 6.2 Ca–O (2.43 to 2.82 Å), 6.2 Sr–O (2.61 to 2.76 Å), 4.2 Bi–O (2.10 to 2.12 Å) and 4.2 Y–O (2.22 to 2.25 Å) bonds per nm², for the two new faces together.", "The slab's two sides differ, so its energy and stress are their means, and any pair of numbers is in the order of the terminations.", "The slab is bare and stoichiometric. A learned potential (PET-OMat) chose its cut and starting positions, from which r²SCAN relaxed it, with its middle held. A reconstruction may have been missed.", "The remaining notes are on the crystal's structure and ground state.", "The gap in r²SCAN is typically 20 to 30% too narrow, by our tests."], "caution": "Some of these results are doubtful; see the notes after them.", "structure": {"cell": {"a": 5.788, "b": 5.964, "c": 8.309, "alpha": 90.01, "beta": 89.86, "gamma": 89.89}, "sites": [["Sr", "2i", 0.0106, 0.5501, 0.2491], ["Ca", "2i", 0.4864, 0.0485, 0.2502], ["Y", "1a", 0, 0, 0], ["Y", "1h", 0.5, 0.5, 0.5], ["Bi", "1b", 0, 0, 0.5], ["Bi", "1e", 0.5, 0.5, 0], ["O", "2i", 0.1164, 0.0294, 0.7406], ["O", "2i", 0.1903, 0.2895, 0.4474], ["O", "2i", 0.2052, 0.3071, 0.045], ["O", "2i", 0.294, 0.8091, 0.4384], ["O", "2i", 0.3154, 0.7948, 0.063], ["O", "2i", 0.4062, 0.5585, 0.7589]], "relaxed_in": "r²SCAN", "starting_structure": "a calculated one from the Materials Project", "slab": {"atoms": 60, "thickness_A": 17.9, "surface_cell": {"a": 5.79, "b": 8.31, "gamma": 90.1}}}, "values": {"mean_surface_energy_J_per_m2": 1.25, "ionisation_energy_eV": [6.58, 6.55], "electron_affinity_eV": [3.83, 3.8], "ionisation_energy_hse06_eV": [7.34, 7.29], "electron_affinity_hse06_eV": [3.52, 3.48], "filled_surface_states_above_valence_top_eV": 0.77, "empty_surface_states_below_conduction_bottom_eV": 0.47, "mean_tensile_surface_stress_averaged_over_directions_N_per_m": 0.2, "outer_atoms_move_out_from_slab_middle_A": [{"O": -0.34}, {"O": -0.42}]}, "ground_state": {"method": "r²SCAN", "program": "dft", "energy_above_hull_meV_per_atom": 3, "magnetic_order": "none"}, "notes_on_the_results": {"notes": ["Relaxing forms new Ca–O bonds of 2.29 Å in place of severed ones.", "The values leave out spin–orbit coupling, which takes the crystal's gap from 2.75 to 2.79 eV, and can move both band edges.", "Another cut of this face, which the learned potential puts about as low or lower, wasn't calculated to the end or failed a check.", "The remaining notes are on the crystal's structure and ground state.", "Learned potentials relaxed some other structures of this formula and put them higher, and DFT didn't calculate them, so one may still be lower."]}, "run_times": {"this_property": ["The learned potential PET-OMat, first guess at the structure, which DFT may not use (20 atoms): 9 s on 4 vCPUs (Intel Xeon).", "The learned potential PET-OMat, screening and relaxations of candidate slabs, 3 runs (at most 128 atoms): from 2.5 min (1 face) to 11 min (15 faces) on 16 vCPUs, summing to 17 min.", "r²SCAN single point, 21 runs: from 5 s (20 atoms, 60 k-points) to 6.2 min (120 atoms, 35 k-points, cell with vacuum) on 16 vCPUs (AMD EPYC), summing to 23 min.", "r²SCAN single point, 2 runs: 18 s (20 atoms, 48 k-points) and 88 s (40 atoms, 16 k-points, cell with vacuum) on 4 vCPUs (Intel Xeon 6975P-C).", "r²SCAN relaxation in a fixed cell (40 atoms, 9 k-points, cell with vacuum, 7 steps): 40 s on 16 vCPUs (AMD EPYC).", "r²SCAN relaxation in a fixed cell, 5 runs (cell with vacuum): from 25 s (40 atoms, 6 k-points, 5 steps) to 42 s (60 atoms, 6 k-points, 8 steps) on 16 vCPUs (AMD EPYC), summing to 2.6 min.", "r²SCAN single point with band energies, 3 runs (60 atoms, cell with vacuum): from 76 s to 92 s (both of those: 12 k-points, bands at 29 k-points) on 16 vCPUs (AMD EPYC), summing to 4.3 min.", "r²SCAN single point with band energies, 2 runs (20 atoms, bands at 1 k-point): 15 s (32 k-points) and 16 s (24 k-points) on 4 vCPUs (AMD EPYC).", "HSE06 single point (20 atoms, 32 k-points): 15 s on 16 vCPUs (AMD EPYC).", "HSE06 single point, 3 runs (40 atoms, cell with vacuum): from 46 s (6 k-points) to 75 s (9 k-points) on 16 vCPUs (AMD EPYC), summing to 2.9 min.", "Together these used 14 vCPU-hours.", "These runs were for 5 cuts of its faces together."]}}